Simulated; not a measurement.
{"formula": "NaVOF4·H2O", "space_group": "Pna2_1", "property": "elastic stiffness", "method": {"name": "r²SCAN, from the stresses under strains of about 1% with the atoms relaxed, at 0 K", "program": "dft", "known_error": "In our tests of r²SCAN on semiconductors and insulators without moments, the bulk modulus was typically 6% from the measured one (167 crystals), and the shear modulus 4%, mostly too high (57)."}, "notes": ["The constants are the independent ones, in Voigt's notation, with x along a and y in the plane of a and b.", "The first three moduli are a polycrystal's, as Hill's means of Reuss's and Voigt's bounds, and they give the sound speeds and the Debye temperature. The hydrostatic bulk modulus is a single crystal's, in the limit of zero pressure. The minimum conductivity is Cahill's estimate of what vibrations alone would carry in the same solid fully disordered, at high temperature, and isn't the crystal's.", "An elastically stable crystal can still have unstable vibrations.", "The remaining notes are on the crystal's structure and ground state.", "In a chromate or an alkali metal's vanadate, the gap in r²SCAN can be too wide, as four were by 15 to 23% in our tests."], "caution": "The crystal's structure or ground state is in some doubt; see the notes after the results.", "values": {"bulk_modulus_GPa": 20.7, "shear_modulus_GPa": 10.8, "young_modulus_GPa": 27.6, "poisson_ratio": 0.28, "elastically_stable": true, "elastic_constants_GPa": {"C11": 39.2, "C12": 11.7, "C13": 17.1, "C22": 24.5, "C23": 14.5, "C33": 44.8, "C44": 11.8, "C55": 11.2, "C66": 10.3}, "density_g_per_cm3": 2.67, "hydrostatic_bulk_modulus_GPa": 19.6, "bulk_modulus_bounds_GPa": [19.6, 21.7], "shear_modulus_bounds_GPa": [10.6, 11.0], "universal_anisotropy_index": 0.28, "bulk_over_shear_modulus": 1.91, "young_moduli_along_x_y_z_GPa": [30.8, 18.6, 33.1], "linear_compressibilities_along_x_y_z_per_TPa": [13.3, 30.0, 7.54], "longitudinal_sound_speed_km_per_s": 3.62, "transverse_sound_speed_km_per_s": 2.01, "mean_sound_speed_km_per_s": 2.24, "debye_temperature_K": 296, "minimum_lattice_thermal_conductivity_W_per_m_K": 0.84}, "structure": {"cell": {"a": 9.811, "b": 9.533, "c": 4.893}, "sites": [["Na", "4a", 0.1246, 0.0956, 0], ["V", "4a", 0.111, 0.7278, 0.0337], ["O", "4a", 0.0156, 0.6156, 0.1709], ["O", "4a", 0.251, 0.9034, 0.8175], ["H", "4a", 0.1559, 0.403, 0.3828], ["H", "4a", 0.2561, 0.8879, 0.6218], ["F", "4a", -0.0196, 0.2421, 0.2185], ["F", "4a", 0.0317, 0.8917, 0.1588], ["F", "4a", 0.2294, 0.6145, 0.8577], ["F", "4a", 0.2596, 0.2577, 0.7954]], "relaxed_in": "r²SCAN", "starting_structure": "a measured one from the Crystallography Open Database"}, "ground_state": {"method": "r²SCAN", "program": "dft", "energy_above_hull_meV_per_atom": 0, "magnetic_order": "none"}, "notes_on_the_results": {"notes": ["The remaining notes are on the crystal's structure and ground state.", "The crystal's relaxation moved far from the starting structure."]}, "run_times": {"this_property": ["r²SCAN relaxation in a fixed cell for the elastic constants, 7 runs (40 atoms, 54 k-points): from 31 s (3 steps) to 76 s (7 steps) on 16 vCPUs (AMD EPYC), summing to 7.0 min."]}}